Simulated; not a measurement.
{"formula": "C7H8BiBr3Te", "space_group": "P2_1/c", "property": "relaxed structure and formation energy", "method": {"name": "r²SCAN+rVV10", "program": "our DFT code", "known_error": "On molecular and organic crystals with hydrogen in our tests, none with a Hubbard U, it put 14 formation energies 0.1 eV per atom below their measured enthalpies, and made volumes 5% too small, on average. Its competing phases and elements may have used any of our builds. Put on one zero, their energies agreed within 0.13 meV per atom in nine of ten, but about one magnetic run in fifty ended in another state."}, "notes": ["DFT took every step of the relaxation. No distortion of lower symmetry was looked for, except any that an order of spins or orbitals brings, so the crystal may be unstable against one.", "The values with spin–orbit coupling rest on a further run, with no atom moved. All the others leave it out. In our tests on six compounds, our DFT code and VASP differed by 0.01 eV per atom on average in the coupling's effect on the formation energy.", "The hull is built from a list of measured and predicted phases of these elements, in the same method. Most of those were relaxed by a learned potential and then loosely by DFT, which in a few left the potential's cell as it was.", "Without spin–orbit coupling, which lowers free atoms of Tl, Pb, Bi and Po, the cohesive energy is too high.", "The formation energy leaves out zero-point energy, which matters with so much hydrogen.", "An organic compound can lie far above the hull and still keep, since its bonds change only over high barriers.", "The groups are judged by their atoms' distances, and leave out bonds to metals.", "A label such as C1 counts that element's sites, in the structure's order.", "Our list of phases has no other structure of this formula, so none was compared.", "Without spin–orbit coupling, the gap in r²SCAN+rVV10 of a compound of Pb, Bi or Po can be far wider than the real one, as it is in PbTe and Bi₂Te₃.", "With spin–orbit coupling a gap in r²SCAN+rVV10 is usually too narrow, so it needn't be nearer the real one than the gap without."], "caution": "Some of these results are doubtful; see the notes after them.", "values": {"formation_energy_eV_per_atom": -0.16, "energy_above_hull_meV_per_atom": 131, "cohesive_energy_eV_per_atom": 4.27, "band_gap_eV": 2.77, "gap_is_direct": true, "least_direct_gap_eV": 2.77, "density_g_per_cm3": 3.5, "volume_Å3_per_atom": 15.83, "magnetic_order": "none", "formation_energy_with_spin_orbit_eV_per_atom": -0.144, "band_gap_with_spin_orbit_eV": 2.23, "least_direct_gap_with_spin_orbit_eV": 2.26, "covalent_groups_of_non_metals_per_formula_unit": {"C7H8Te": 1}, "dimensions_of_bonding": 1, "is_polar": false, "nearest_neighbours_Å": {"C–H": 1.08, "C–C": 1.39, "C–Te": 2.12, "Bi–Br": 2.68}, "neighbours": {"Bi": "5 Br at 2.68 to 3.12 Å and 1 Te at 3.11 Å [BiBr₅Te octahedron, uneven bonds, angles 83 to 100°]", "C1": "3 H at 1.09 Å and 1 Te at 2.13 Å", "C2, C3, C5, C6 and C7": "1 H at 1.08 Å and 2 C at 1.39 Å (C–C–C 119 to 121°)", "C4": "2 C at 1.39 Å (121° apart) and 1 Te at 2.12 Å", "H1, H2, H3, H4, H5, H6, H7 and H8": "1 C at 1.08 to 1.09 Å", "Te": "2 C at 2.12 and 2.13 Å (96° apart) and 1 Bi at 3.11 Å", "Br1": "1 Bi at 2.68 Å", "Br2 and Br3": "2 Bi at 2.85 to 3.12 Å (86 to 92° apart)"}, "lowest_mixture_of_other_formulas": [{"formula": "CH4", "space_group": "I-43m", "share_of_atoms": 0.5, "formation_energy_eV_per_atom": -0.258, "structure_is_from": "the Materials Project"}, {"formula": "C", "share_of_atoms": 0.25}, {"formula": "BiBr3", "space_group": "C2/m", "share_of_atoms": 0.2, "formation_energy_eV_per_atom": -0.814, "structure_is_from": "the Materials Project"}, {"formula": "Te", "share_of_atoms": 0.05}], "energy_above_that_mixture_meV_per_atom": 131}, "structure": {"cell": {"a": 8.417, "b": 6.745, "c": 22.68, "beta": 100.33}, "sites": [["Bi", "4e", 0.0197, 0.2437, 0.4475], ["C", "4e", 0.1391, 0.621, 0.3335], ["C", "4e", 0.256, 0.2135, 0.2812], ["C", "4e", 0.2916, 0.0619, 0.2441], ["C", "4e", 0.3389, 0.2223, 0.3401], ["C", "4e", 0.4074, 0.58, 0.7656], ["C", "4e", 0.4558, 0.0814, 0.362], ["C", "4e", 0.4893, 0.5702, 0.8245], ["H", "4e", 0.0372, 0.5275, 0.3148], ["H", "4e", 0.2069, 0.668, 0.2994], ["H", "4e", 0.1657, 0.1775, 0.7635], ["H", "4e", 0.1005, 0.7517, 0.8567], ["H", "4e", 0.2295, 0.0555, 0.198], ["H", "4e", 0.4186, 0.1785, 0.6586], ["H", "4e", 0.4331, 0.698, 0.7363], ["H", "4e", 0.4779, 0.589, 0.0923], ["Te", "4e", 0.2981, 0.0461, 0.8987], ["Br", "4e", 0.1018, 0.6087, 0.1627], ["Br", "4e", 0.1788, 0.0887, 0.069], ["Br", "4e", 0.2378, 0.5829, 0.9815]], "relaxed_in": "r²SCAN+rVV10", "before_relaxation": {"source": "a measured one from the Crystallography Open Database", "space_group": "P2_1/c", "cell": {"a": 8.482, "b": 6.759, "c": 22.602, "beta": 100.96}, "sites": [["Bi", "4e", 0.018, 0.2437, 0.4468], ["C", "4e", 0.1386, 0.6243, 0.3363], ["C", "4e", 0.2548, 0.2158, 0.2828], ["C", "4e", 0.2944, 0.0658, 0.247], ["C", "4e", 0.3366, 0.2262, 0.3424], ["C", "4e", 0.4085, 0.5724, 0.7691], ["C", "4e", 0.4534, 0.0897, 0.3654], ["C", "4e", 0.4899, 0.5587, 0.8278], ["H", "4e", 0.0357, 0.6337, 0.3468], ["H", "4e", 0.129, 0.5632, 0.2979], ["H", "4e", 0.174, 0.1903, 0.7673], ["H", "4e", 0.1828, 0.7471, 0.8349], ["H", "4e", 0.2413, 0.0582, 0.206], ["H", "4e", 0.4281, 0.1517, 0.6574], ["H", "4e", 0.4313, 0.6775, 0.7441], ["H", "4e", 0.4923, 0.5973, 0.0937], ["Te", "4e", 0.2892, 0.0454, 0.9007], ["Br", "4e", 0.1007, 0.6105, 0.1628], ["Br", "4e", 0.1793, 0.0843, 0.0697], ["Br", "4e", 0.2356, 0.5771, 0.981]]}}, "measured": ["The calculation began from the structure of COD 7012254 (Levason et al., Journal of the Chemical Society, Dalton Transactions, 2002, doi:10.1039/b209321a)."], "notes_on_the_results": {"notes": ["Through its 5 Br, Bi shares edges with 2 Bi. That count leaves out C and Te.", "The strongest bonds, judged by their lengths, form chains, and the shortest contact between those is H–H at 2.22 Å. Between atoms other than H it is C–C at 3.49 Å.", "The formation energy is relative to rhombohedral Bi, graphite, H₂ molecules, trigonal Te and solid Br₂.", "No moments survive from a start with parallel spins.", "The band gap is direct, at a point near k = (0, 0.47, 0). The valence bands are as high at the zone-boundary point k = (0.5, 0.5, 0), to within 0.01 eV. The conduction bands are as low at the zone-boundary point k = (0, 0.5, 0.5), to within 0.01 eV. Here k is in the reciprocal axes of the conventional cell.", "Its band edges weren't searched for again with spin–orbit coupling, so its gap with that may be too wide."]}, "run_times": {"relaxation_and_ground_state": ["The learned potential PET-MAD, first guess at the structure, which DFT may not use (80 atoms): 60 s on 4 vCPUs (AMD EPYC).", "Our DFT code, r²SCAN+rVV10 single point, 3 runs (80 atoms): from 13 s (9 k-points) to 26 s (12 k-points, spin-polarised) on 16 vCPUs (AMD EPYC), summing to 62 s.", "Our DFT code, r²SCAN+rVV10 relaxation, 6 runs (80 atoms): from 20 s (12 k-points, 2 steps) to 45 s (8 k-points, 11 steps) on 16 vCPUs (AMD EPYC), summing to 3.4 min.", "Our DFT code, r²SCAN+rVV10 single point with band energies, 6 runs (80 atoms, 12 k-points): from 18 s (bands at 10 k-points) to 44 s (bands at 56 k-points) on 16 vCPUs (AMD EPYC), summing to 3.0 min.", "Our DFT code, r²SCAN+rVV10+SOC single point with band energies (80 atoms, 9 k-points, bands at 15 k-points): 63 s on 16 vCPUs (AMD EPYC).", "Together these used 2.3 vCPU-hours."]}}